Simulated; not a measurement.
{"series": "on α-cristobalite SiO₂(101) with 4.9 single silanols per nm²: H₂O replaces one NMe₂ of grafted Zr(NMe₂)₄ after another", "what_changes": "the number of ligands already replaced", "about": "These values are gathered from the members' own records, and the series may have further members that aren't given here. A pair of members is compared in the methods that have both. The methods disagree on it if two put it in opposite orders, each by more than any stated margin, and it's otherwise too close to tell if one is within that margin. Signs are counted likewise. A percentage is null where the mean size is within the margin. Agreement between methods doesn't show that they're right.", "quantities": [{"quantity": "the barrier from the lowest earlier minimum on the surface to the saddle, in eV", "methods_and_checks": ["Plane-wave PAW DFT on slabs in VASP 6.6.1, with no zero-point terms. A learned potential proposed the structures, r²SCAN+rVV10 converged them, and any other method is a single point on those. This sort of step missed our check against measurements. Against 4 measured apparent activation energies, of silanes with silica's OH and of water with Al–CH₃, with zero-point terms added, r²SCAN+rVV10 was off by 0.27 eV on average (31% of their mean size), and too low in 2. On the same structures the error was 0.26 eV (30%) in HSE06-D3(BJ), 0.28 eV (33%) in rev-vdW-DF2, 0.48 eV (56%) in RPBE. Of 5 differences over 0.3 eV between those cases, r²SCAN+rVV10 had the right sign in 3, and was off by 0.45 eV (55%) on average. One reference was measured in supercritical CO₂, and one is our slope through two measured rates. No barrier of a metal precursor, or on a nitride, was checked. As a rough test of energies, one molecule's ligand exchanges in r²SCAN+rVV10 released this share of a whole cycle's measured heat, which includes the film's condensation: 72% for Al₂O₃. These checks, and any counts of repeated searches, are from calculations in our DFT code, another code. On our DFT code's structures for 81 cases, VASP's barriers and energies differed from that code's by a mean 0.016 eV in r²SCAN+rVV10 (1.4% of their mean size), by 0.009 eV or less in HSE06-D3(BJ) and RPBE (under 1%), and by 0.031 eV in rev-vdW-DF2 (3%). In the 38 quickest of 64 cases that were repeated whole, r²SCAN+rVV10's values differed by a median 0.013 eV (1%). But three of those searches ended with another path or site, and had values up to fourfold, or 1.5 eV, apart. RPBE has no dispersion term, so can put a state that dispersion binds, as it does a large adsorbed molecule, far too high. The methods' agreement is therefore also counted without it."], "members": [{"member": "1", "note": "Its own record lists a doubt.", "r²SCAN+rVV10": 0.4, "HSE06-D3(BJ)": 0.41, "rev-vdW-DF2": 0.42, "RPBE": 0.4}, {"member": "2", "r²SCAN+rVV10": 0.36, "HSE06-D3(BJ)": 0.41, "rev-vdW-DF2": 0.36, "RPBE": 0.43}], "agreement": {"margin": 0.03, "all methods but RPBE": {"on_each_member's_sign": {"agree": 2, "disagree": 0}, "on_each_pair's_order": {"agree": 0, "disagree": 0, "too_close_to_tell": 1}}, "all methods": {"on_each_member's_sign": {"agree": 2, "disagree": 0}, "on_each_pair's_order": {"agree": 0, "disagree": 0, "too_close_to_tell": 1}}, "HSE06-D3(BJ) against r²SCAN+rVV10": {"on_each_member's_sign": {"agree": 2, "disagree": 0}, "on_each_pair's_order": {"agree": 0, "disagree": 0, "too_close_to_tell": 1}, "mean_difference": 0.03, "mean_absolute_difference_as_percent_of_the_mean_size": 7.9, "mean_absolute_difference_in_changes_between_members_as_percent_of_their_mean_size": 100.0}, "rev-vdW-DF2 against r²SCAN+rVV10": {"on_each_member's_sign": {"agree": 2, "disagree": 0}, "on_each_pair's_order": {"agree": 1, "disagree": 0}, "mean_difference": 0.01, "mean_absolute_difference_as_percent_of_the_mean_size": 2.6, "mean_absolute_difference_in_changes_between_members_as_percent_of_their_mean_size": 50.0}, "RPBE against r²SCAN+rVV10": {"on_each_member's_sign": {"agree": 2, "disagree": 0}, "on_each_pair's_order": {"agree": 0, "disagree": 0, "too_close_to_tell": 1}, "mean_difference": 0.035, "mean_absolute_difference_as_percent_of_the_mean_size": 9.2, "mean_absolute_difference_in_changes_between_members_as_percent_of_their_mean_size": 175.0}}}, {"quantity": "the largest rise on the whole way from the reactants to the products, any desorption included, in eV", "methods_and_checks": ["Plane-wave PAW DFT on slabs in VASP 6.6.1, with no zero-point terms. A learned potential proposed the structures, r²SCAN+rVV10 converged them, and any other method is a single point on those. This sort of step missed our check against measurements. Against 4 measured apparent activation energies, of silanes with silica's OH and of water with Al–CH₃, with zero-point terms added, r²SCAN+rVV10 was off by 0.27 eV on average (31% of their mean size), and too low in 2. On the same structures the error was 0.26 eV (30%) in HSE06-D3(BJ), 0.28 eV (33%) in rev-vdW-DF2, 0.48 eV (56%) in RPBE. Of 5 differences over 0.3 eV between those cases, r²SCAN+rVV10 had the right sign in 3, and was off by 0.45 eV (55%) on average. One reference was measured in supercritical CO₂, and one is our slope through two measured rates. No barrier of a metal precursor, or on a nitride, was checked. As a rough test of energies, one molecule's ligand exchanges in r²SCAN+rVV10 released this share of a whole cycle's measured heat, which includes the film's condensation: 72% for Al₂O₃. These checks, and any counts of repeated searches, are from calculations in our DFT code, another code. On our DFT code's structures for 81 cases, VASP's barriers and energies differed from that code's by a mean 0.016 eV in r²SCAN+rVV10 (1.4% of their mean size), by 0.009 eV or less in HSE06-D3(BJ) and RPBE (under 1%), and by 0.031 eV in rev-vdW-DF2 (3%). In the 38 quickest of 64 cases that were repeated whole, r²SCAN+rVV10's values differed by a median 0.013 eV (1%). But three of those searches ended with another path or site, and had values up to fourfold, or 1.5 eV, apart. RPBE has no dispersion term, so can put a state that dispersion binds, as it does a large adsorbed molecule, far too high. The methods' agreement is therefore also counted without it."], "members": [{"member": "1", "note": "Its own record lists a doubt.", "r²SCAN+rVV10": 0.96, "HSE06-D3(BJ)": 0.85, "rev-vdW-DF2": 0.87, "RPBE": 0.4}, {"member": "2", "r²SCAN+rVV10": 1.06, "HSE06-D3(BJ)": 0.97, "rev-vdW-DF2": 0.97, "RPBE": 0.43}], "agreement": {"margin": 0.03, "all methods but RPBE": {"on_each_member's_sign": {"agree": 2, "disagree": 0}, "on_each_pair's_order": {"agree": 1, "disagree": 0}}, "all methods": {"on_each_member's_sign": {"agree": 2, "disagree": 0}, "on_each_pair's_order": {"agree": 0, "disagree": 0, "too_close_to_tell": 1}}, "HSE06-D3(BJ) against r²SCAN+rVV10": {"on_each_member's_sign": {"agree": 2, "disagree": 0}, "on_each_pair's_order": {"agree": 1, "disagree": 0}, "mean_difference": -0.1, "mean_absolute_difference_as_percent_of_the_mean_size": 9.9, "mean_absolute_difference_in_changes_between_members_as_percent_of_their_mean_size": 20.0}, "rev-vdW-DF2 against r²SCAN+rVV10": {"on_each_member's_sign": {"agree": 2, "disagree": 0}, "on_each_pair's_order": {"agree": 1, "disagree": 0}, "mean_difference": -0.09, "mean_absolute_difference_as_percent_of_the_mean_size": 8.9, "mean_absolute_difference_in_changes_between_members_as_percent_of_their_mean_size": 0.0}, "RPBE against r²SCAN+rVV10": {"on_each_member's_sign": {"agree": 2, "disagree": 0}, "on_each_pair's_order": {"agree": 0, "disagree": 0, "too_close_to_tell": 1}, "mean_difference": -0.595, "mean_absolute_difference_as_percent_of_the_mean_size": 58.9, "mean_absolute_difference_in_changes_between_members_as_percent_of_their_mean_size": 70.0}}}, {"quantity": "the saddle's energy from the gas, in eV", "methods_and_checks": ["Plane-wave PAW DFT on slabs in VASP 6.6.1, with no zero-point terms. A learned potential proposed the structures, r²SCAN+rVV10 converged them, and any other method is a single point on those. This sort of step missed our check against measurements. Against 4 measured apparent activation energies, of silanes with silica's OH and of water with Al–CH₃, with zero-point terms added, r²SCAN+rVV10 was off by 0.27 eV on average (31% of their mean size), and too low in 2. On the same structures the error was 0.26 eV (30%) in HSE06-D3(BJ), 0.28 eV (33%) in rev-vdW-DF2, 0.48 eV (56%) in RPBE. Of 5 differences over 0.3 eV between those cases, r²SCAN+rVV10 had the right sign in 3, and was off by 0.45 eV (55%) on average. One reference was measured in supercritical CO₂, and one is our slope through two measured rates. No barrier of a metal precursor, or on a nitride, was checked. As a rough test of energies, one molecule's ligand exchanges in r²SCAN+rVV10 released this share of a whole cycle's measured heat, which includes the film's condensation: 72% for Al₂O₃. These checks, and any counts of repeated searches, are from calculations in our DFT code, another code. On our DFT code's structures for 81 cases, VASP's barriers and energies differed from that code's by a mean 0.016 eV in r²SCAN+rVV10 (1.4% of their mean size), by 0.009 eV or less in HSE06-D3(BJ) and RPBE (under 1%), and by 0.031 eV in rev-vdW-DF2 (3%). In the 38 quickest of 64 cases that were repeated whole, r²SCAN+rVV10's values differed by a median 0.013 eV (1%). But three of those searches ended with another path or site, and had values up to fourfold, or 1.5 eV, apart. RPBE has no dispersion term, so can put a state that dispersion binds, as it does a large adsorbed molecule, far too high. The methods' agreement is therefore also counted without it."], "members": [{"member": "1", "note": "Its own record lists a doubt.", "r²SCAN+rVV10": -0.45, "HSE06-D3(BJ)": -0.29, "rev-vdW-DF2": -0.36, "RPBE": 0.15}, {"member": "2", "r²SCAN+rVV10": -0.52, "HSE06-D3(BJ)": -0.4, "rev-vdW-DF2": -0.46, "RPBE": 0.05}], "agreement": {"margin": 0.03, "all methods but RPBE": {"on_each_member's_sign": {"agree": 2, "disagree": 0}, "on_each_pair's_order": {"agree": 1, "disagree": 0}}, "all methods": {"on_each_member's_sign": {"agree": 0, "disagree": 2}, "on_each_pair's_order": {"agree": 1, "disagree": 0}}, "HSE06-D3(BJ) against r²SCAN+rVV10": {"on_each_member's_sign": {"agree": 2, "disagree": 0}, "on_each_pair's_order": {"agree": 1, "disagree": 0}, "mean_difference": 0.14, "mean_absolute_difference_as_percent_of_the_mean_size": 28.9, "mean_absolute_difference_in_changes_between_members_as_percent_of_their_mean_size": 57.1}, "rev-vdW-DF2 against r²SCAN+rVV10": {"on_each_member's_sign": {"agree": 2, "disagree": 0}, "on_each_pair's_order": {"agree": 1, "disagree": 0}, "mean_difference": 0.075, "mean_absolute_difference_as_percent_of_the_mean_size": 15.5, "mean_absolute_difference_in_changes_between_members_as_percent_of_their_mean_size": 42.9}, "RPBE against r²SCAN+rVV10": {"on_each_member's_sign": {"agree": 0, "disagree": 2}, "on_each_pair's_order": {"agree": 1, "disagree": 0}, "mean_difference": 0.585, "mean_absolute_difference_as_percent_of_the_mean_size": 120.6, "mean_absolute_difference_in_changes_between_members_as_percent_of_their_mean_size": 42.9}}}, {"quantity": "the adsorption energy, in eV", "methods_and_checks": ["Plane-wave PAW DFT on slabs in VASP 6.6.1, with no zero-point terms. A learned potential proposed the structures, r²SCAN+rVV10 converged them, and any other method is a single point on those. This sort of step missed our check against measurements. Against 4 measured apparent activation energies, of silanes with silica's OH and of water with Al–CH₃, with zero-point terms added, r²SCAN+rVV10 was off by 0.27 eV on average (31% of their mean size), and too low in 2. On the same structures the error was 0.26 eV (30%) in HSE06-D3(BJ), 0.28 eV (33%) in rev-vdW-DF2, 0.48 eV (56%) in RPBE. Of 5 differences over 0.3 eV between those cases, r²SCAN+rVV10 had the right sign in 3, and was off by 0.45 eV (55%) on average. One reference was measured in supercritical CO₂, and one is our slope through two measured rates. No barrier of a metal precursor, or on a nitride, was checked. As a rough test of energies, one molecule's ligand exchanges in r²SCAN+rVV10 released this share of a whole cycle's measured heat, which includes the film's condensation: 72% for Al₂O₃. These checks, and any counts of repeated searches, are from calculations in our DFT code, another code. On our DFT code's structures for 81 cases, VASP's barriers and energies differed from that code's by a mean 0.016 eV in r²SCAN+rVV10 (1.4% of their mean size), by 0.009 eV or less in HSE06-D3(BJ) and RPBE (under 1%), and by 0.031 eV in rev-vdW-DF2 (3%). In the 38 quickest of 64 cases that were repeated whole, r²SCAN+rVV10's values differed by a median 0.013 eV (1%). But three of those searches ended with another path or site, and had values up to fourfold, or 1.5 eV, apart. RPBE has no dispersion term, so can put a state that dispersion binds, as it does a large adsorbed molecule, far too high. The methods' agreement is therefore also counted without it."], "members": [{"member": "1", "note": "Its own record lists a doubt.", "r²SCAN+rVV10": -0.85, "HSE06-D3(BJ)": -0.7, "rev-vdW-DF2": -0.78, "RPBE": -0.25}, {"member": "2", "r²SCAN+rVV10": -0.89, "HSE06-D3(BJ)": -0.81, "rev-vdW-DF2": -0.81, "RPBE": -0.39}], "agreement": {"margin": 0.03, "all methods but RPBE": {"on_each_member's_sign": {"agree": 2, "disagree": 0}, "on_each_pair's_order": {"agree": 0, "disagree": 0, "too_close_to_tell": 1}}, "all methods": {"on_each_member's_sign": {"agree": 2, "disagree": 0}, "on_each_pair's_order": {"agree": 0, "disagree": 0, "too_close_to_tell": 1}}, "HSE06-D3(BJ) against r²SCAN+rVV10": {"on_each_member's_sign": {"agree": 2, "disagree": 0}, "on_each_pair's_order": {"agree": 1, "disagree": 0}, "mean_difference": 0.115, "mean_absolute_difference_as_percent_of_the_mean_size": 13.2, "mean_absolute_difference_in_changes_between_members_as_percent_of_their_mean_size": 175.0}, "rev-vdW-DF2 against r²SCAN+rVV10": {"on_each_member's_sign": {"agree": 2, "disagree": 0}, "on_each_pair's_order": {"agree": 0, "disagree": 0, "too_close_to_tell": 1}, "mean_difference": 0.075, "mean_absolute_difference_as_percent_of_the_mean_size": 8.6, "mean_absolute_difference_in_changes_between_members_as_percent_of_their_mean_size": 25.0}, "RPBE against r²SCAN+rVV10": {"on_each_member's_sign": {"agree": 2, "disagree": 0}, "on_each_pair's_order": {"agree": 1, "disagree": 0}, "mean_difference": 0.55, "mean_absolute_difference_as_percent_of_the_mean_size": 63.2, "mean_absolute_difference_in_changes_between_members_as_percent_of_their_mean_size": 250.0}}}, {"quantity": "the reaction energy, in eV", "methods_and_checks": ["Plane-wave PAW DFT on slabs in VASP 6.6.1, with no zero-point terms. A learned potential proposed the structures, r²SCAN+rVV10 converged them, and any other method is a single point on those. This sort of step missed our check against measurements. Against 4 measured apparent activation energies, of silanes with silica's OH and of water with Al–CH₃, with zero-point terms added, r²SCAN+rVV10 was off by 0.27 eV on average (31% of their mean size), and too low in 2. On the same structures the error was 0.26 eV (30%) in HSE06-D3(BJ), 0.28 eV (33%) in rev-vdW-DF2, 0.48 eV (56%) in RPBE. Of 5 differences over 0.3 eV between those cases, r²SCAN+rVV10 had the right sign in 3, and was off by 0.45 eV (55%) on average. One reference was measured in supercritical CO₂, and one is our slope through two measured rates. No barrier of a metal precursor, or on a nitride, was checked. As a rough test of energies, one molecule's ligand exchanges in r²SCAN+rVV10 released this share of a whole cycle's measured heat, which includes the film's condensation: 72% for Al₂O₃. These checks, and any counts of repeated searches, are from calculations in our DFT code, another code. On our DFT code's structures for 81 cases, VASP's barriers and energies differed from that code's by a mean 0.016 eV in r²SCAN+rVV10 (1.4% of their mean size), by 0.009 eV or less in HSE06-D3(BJ) and RPBE (under 1%), and by 0.031 eV in rev-vdW-DF2 (3%). In the 38 quickest of 64 cases that were repeated whole, r²SCAN+rVV10's values differed by a median 0.013 eV (1%). But three of those searches ended with another path or site, and had values up to fourfold, or 1.5 eV, apart. RPBE has no dispersion term, so can put a state that dispersion binds, as it does a large adsorbed molecule, far too high. The methods' agreement is therefore also counted without it."], "members": [{"member": "1", "note": "Its own record lists a doubt.", "r²SCAN+rVV10": -0.67, "HSE06-D3(BJ)": -0.65, "rev-vdW-DF2": -0.63, "RPBE": -1.02}, {"member": "2", "r²SCAN+rVV10": -0.54, "HSE06-D3(BJ)": -0.49, "rev-vdW-DF2": -0.51, "RPBE": -0.65}], "agreement": {"margin": 0.03, "all methods but RPBE": {"on_each_member's_sign": {"agree": 2, "disagree": 0}, "on_each_pair's_order": {"agree": 1, "disagree": 0}}, "all methods": {"on_each_member's_sign": {"agree": 2, "disagree": 0}, "on_each_pair's_order": {"agree": 1, "disagree": 0}}, "HSE06-D3(BJ) against r²SCAN+rVV10": {"on_each_member's_sign": {"agree": 2, "disagree": 0}, "on_each_pair's_order": {"agree": 1, "disagree": 0}, "mean_difference": 0.035, "mean_absolute_difference_as_percent_of_the_mean_size": 5.8, "mean_absolute_difference_in_changes_between_members_as_percent_of_their_mean_size": 23.1}, "rev-vdW-DF2 against r²SCAN+rVV10": {"on_each_member's_sign": {"agree": 2, "disagree": 0}, "on_each_pair's_order": {"agree": 1, "disagree": 0}, "mean_difference": 0.035, "mean_absolute_difference_as_percent_of_the_mean_size": 5.8, "mean_absolute_difference_in_changes_between_members_as_percent_of_their_mean_size": 7.7}, "RPBE against r²SCAN+rVV10": {"on_each_member's_sign": {"agree": 2, "disagree": 0}, "on_each_pair's_order": {"agree": 1, "disagree": 0}, "mean_difference": -0.23, "mean_absolute_difference_as_percent_of_the_mean_size": 38.0, "mean_absolute_difference_in_changes_between_members_as_percent_of_their_mean_size": 184.6}}}]}